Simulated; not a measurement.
{"formula": "KFeS2", "space_group": "C2/c", "property": "refractive index and optical absorption", "method": {"name": "r²SCAN by independent particles, moved to HSE06's gap, without excitons, local fields, phonons or spin–orbit coupling", "program": "dft", "known_error": "We have no test on magnets, and in our tests on 54 other crystals with direct gaps over 1.2 eV, it missed the refractive index measured below the gap by 3% on average."}, "notes": ["In a magnet one shift for all transitions is crude, and those within an ion's own shell, which colour many such crystals, are missing.", "HSE06 can open a false gap in a magnetic chalcogenide, pnictide or intermetallic compound of V, Cr, Fe, Co or Ni that is really a metal, or make a real gap far too wide: in one of our tests three times the measured one.", "The onsets share the error of HSE06's gap. In our tests on 44 magnetic insulators of 3d metals, HSE06 missed the measured gap, mostly an edge of absorption, by 0.7 eV on average, and was usually too wide.", "Coordinates of k are in the reciprocal axes of the conventional cell.", "The remaining notes are on the crystal's structure and ground state.", "r²SCAN can choose the wrong magnetic order, or give one to a crystal that really has none."], "caution": "The crystal's structure or ground state is in some doubt; see the notes after the results.", "values": {"refractive_index_at_long_wavelengths": 2.24, "electronic_permittivity": 5.03, "refractive_index_at_589_nm": 2.47, "refractive_index_at_589_nm_by_polarisation": {"along b": 2.31, "nearly perpendicular to the bc plane": 2.39, "at 5° from c": 2.71}, "birefringence_at_long_wavelengths": 0.296, "birefringence_at_589_nm": 0.402, "abbe_number": null, "onset_of_direct_absorption_at_1_per_μm_eV": 2.63, "onset_above_band_gap_eV": 0.16, "onset_of_direct_absorption_at_10_per_μm_eV": 2.98, "direct_absorption_at_589_nm_per_μm": 0, "efficiency_of_an_ideal_solar_cell_0.5_μm_thick_by_direct_absorption_percent": 9.3}, "structure": {"cell": {"a": 7.086, "b": 11.338, "c": 5.42, "beta": 113.23}, "sites": [["K", "4e", 0, 0.1423, 0.25], ["Fe", "4e", 0, 0.5036, 0.25], ["S", "8f", 0.1949, 0.3911, 0.1067]], "relaxed_in": "r²SCAN", "starting_structure": "a measured one from the Crystallography Open Database"}, "ground_state": {"method": "r²SCAN", "program": "dft", "energy_above_hull_meV_per_atom": 0, "magnetic_order": "antiferromagnetic"}, "notes_on_the_results": {"notes": ["Every transition is moved up by 1.18 eV, which makes the least direct gap 2.63 eV, as in HSE06. The band gap in HSE06 is 2.47 eV, and without phonons nothing is absorbed between the two.", "The transition across r²SCAN's least direct gap, at the zone-boundary point k = (0, 0, 0.5), is weak: its Kane energy 2|p|²/m is 0.27 eV, as a mean over polarisations. No transition at that point up to 3.0 eV higher has a mean Kane energy of 1 eV.", "Some polarisation reaches 1 per μm at 2.63 eV, and at 2.93 eV all of them do, a spread of 0.30 eV. The first polarisation lies at 11° from a and the last at 10° from c, 66° apart.", "Up to 10 eV, the mean ε₂, smoothed, has peaks of 7.9 at 3.3 eV, 6.4 at 4.0 eV and 3.9 at 5.3 eV.", "The mean index rises by 0.3069 from 656 to 486 nm, for an Abbe number of 4.8, which doesn't count, since the crystal absorbs at or near those wavelengths.", "Sunlight (AM1.5G) offers 6.6 mA/cm² above the band gap of 2.47 eV, of which a film 500 nm thick on a mirror, with no reflection at its front, absorbs 4.7 by direct transitions. With only the radiative loss of a perfect absorber with that gap, a film's efficiency would be 9.3%.", "The remaining notes are on the crystal's structure and ground state.", "Without a U, the gap in r²SCAN of a compound with moments on an open d shell can be several times too narrow."]}, "run_times": {"this_property": ["HSE06 single point with band energies (8 atoms, 36 k-points, bands at 4 k-points, spin-polarised): 34 s on 16 vCPUs (AMD EPYC).", "r²SCAN single point with independent-particle optics, 2 runs (8 atoms, 192 k-points, spin-polarised): 29 s (1 k-point for the optics, 23 empty bands) and 2.0 min (47 empty bands) on 16 vCPUs (AMD EPYC).", "Together these used 49 vCPU-minutes."]}}